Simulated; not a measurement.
{"formula": "K2ThTe3O12", "space_group": "Pnma", "property": "electric field gradients and quadrupole couplings", "method": {"name": "r²SCAN", "program": "dft", "known_error": "In our tests on 74 crystals, 83 quadrupole couplings of various elements lay typically 10% from the measured ones, and within 25% four times in five, though small ones can be far off."}, "notes": ["The gradients are for atoms at rest. Vzz is the tensor's principal value of largest size. A coupling is the size of eQVzz/h, for the isotope's tabulated quadrupole moment Q (Stone, IAEA, INDC(NDS)-0833, 2021). A site's number counts its element's sites in the structure's order.", "Spin–orbit coupling is left out, which can move the gradients at and beside Th and Te. In our tests it moved some heavy elements' by next to nothing, and Bi's in Bi₂Se₃ by over half.", "We haven't compared a gradient at Th with measurement, so the known error doesn't cover it.", "The remaining notes are on the crystal's structure and ground state.", "The gap in r²SCAN is typically 20 to 30% too narrow, by our tests."], "values": {"sites": {"K1": {"Vzz_1e21_V_per_m2": 1.41, "asymmetry": 0.25, "Vzz_axis": "along a", "isotope": "39K", "quadrupole_coupling_size_MHz": 2.06, "highest_NQR_line_MHz": 1.04}, "K2": {"Vzz_1e21_V_per_m2": -2.26, "asymmetry": 0.5, "Vzz_axis": "towards a neighbouring O", "isotope": "39K", "quadrupole_coupling_size_MHz": 3.3, "highest_NQR_line_MHz": 1.72}, "Th": {"Vzz_1e21_V_per_m2": -16.1, "asymmetry": 0.62, "isotope": "229Th", "quadrupole_coupling_size_MHz": 1214, "highest_NQR_line_MHz": 342}, "Te1": {"Vzz_1e21_V_per_m2": -26.0, "asymmetry": 0.17}, "Te2": {"Vzz_1e21_V_per_m2": -26.0, "asymmetry": 0.24}, "O1": {"Vzz_1e21_V_per_m2": 13.6, "asymmetry": 0.18, "isotope": "17O", "quadrupole_coupling_size_MHz": 8.4, "highest_NQR_line_MHz": 2.51}, "O2": {"Vzz_1e21_V_per_m2": 12.0, "asymmetry": 0.44, "isotope": "17O", "quadrupole_coupling_size_MHz": 7.41, "highest_NQR_line_MHz": 2.15}, "O3": {"Vzz_1e21_V_per_m2": 14.0, "asymmetry": 0.52, "isotope": "17O", "quadrupole_coupling_size_MHz": 8.67, "highest_NQR_line_MHz": 2.48}, "O4": {"Vzz_1e21_V_per_m2": 14.1, "asymmetry": 0.13, "isotope": "17O", "quadrupole_coupling_size_MHz": 8.7, "highest_NQR_line_MHz": 2.6}, "O5": {"Vzz_1e21_V_per_m2": 14.0, "asymmetry": 0.09, "isotope": "17O", "quadrupole_coupling_size_MHz": 8.67, "highest_NQR_line_MHz": 2.6}, "O6": {"Vzz_1e21_V_per_m2": 14.1, "asymmetry": 0.07, "isotope": "17O", "quadrupole_coupling_size_MHz": 8.7, "highest_NQR_line_MHz": 2.61}, "O7": {"Vzz_1e21_V_per_m2": 11.8, "asymmetry": 0.39, "isotope": "17O", "quadrupole_coupling_size_MHz": 7.3, "highest_NQR_line_MHz": 2.13}, "O8": {"Vzz_1e21_V_per_m2": 14.4, "asymmetry": 0.56, "isotope": "17O", "quadrupole_coupling_size_MHz": 8.93, "highest_NQR_line_MHz": 2.54}}}, "structure": {"cell": {"a": 11.541, "b": 7.353, "c": 12.456}, "sites": [["K", "4c", 0.0466, 0.25, 0.0802], ["K", "4c", 0.4393, 0.25, 0.1069], ["Th", "4c", 0.4884, 0.25, 0.7363], ["Te", "4c", 0.1989, 0.25, 0.5764], ["Te", "8d", 0.2446, 0.5031, 0.8313], ["O", "4c", 0.0373, 0.25, 0.5789], ["O", "4c", 0.3014, 0.25, 0.8485], ["O", "4c", 0.3078, 0.25, 0.3033], ["O", "4c", 0.3583, 0.25, 0.5925], ["O", "8d", 0.0975, 0.0539, 0.8836], ["O", "8d", 0.1094, 0.0351, 0.2692], ["O", "8d", 0.1735, 0.0642, 0.6915], ["O", "8d", 0.1953, 0.0526, 0.4737]], "relaxed_in": "r²SCAN", "starting_structure": "a measured one from the Crystallography Open Database"}, "ground_state": {"method": "r²SCAN", "program": "dft", "energy_above_hull_meV_per_atom": 0, "magnetic_order": "none"}, "run_times": {"this_property": ["r²SCAN single point with electric field gradients (72 atoms, 54 k-points): 37 s on 16 vCPUs (AMD EPYC)."]}}